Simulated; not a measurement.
{"formula": "Ti6C5", "space_group": "C2/m", "property": "orbital make-up of the electronic states", "method": {"name": "r²SCAN, with Löwdin's projections of the states", "program": "our DFT code", "known_error": "In our tests on 61 crystals, our DFT code and VASP agreed within 0.05 eV on a centre and 1 point on a share nine times in ten, but another choice of orbitals often changes a share by 10 to 60% of itself, and typically moves a centre by 0.1 eV, or by 0.3 for an early metal's d and 0.7 for a metal's p."}, "notes": ["Our DFT code projects the states on free atoms' orbitals, made orthogonal by Löwdin's method, and our own script averages over energy, so counts and shares are approximate.", "A shell's centre is the mean energy of the middle 80% of its filled states, over all its element's atoms, and its marks are the means around their 10% and 90% points. Its count includes its share of the bonds, so a formally empty shell has one too.", "Energies are from the Fermi level, and states are counted down to −17 eV. A shell may have gaps between its marks, so its centre is a mean and needn't be a level. Weight in a distant band can pull a mark far out, and the centre too.", "Densities of states are of both spins, and are converged to about 5%, except beside narrow peaks and in dips. Those at the Fermi level are averaged over about 0.1 eV, so beside a steep edge they take in its tail.", "The rest of the states lies in shells that aren't named, such as most elements' outer s, or in no orbital, as between the atoms. Most metals' empty p shells aren't projected on, so their neighbours' counts and shares take in part of that weight."], "values": {"filled_shells": {"Ti 3d": {"electrons_per_atom": 2.7, "centre_eV": -2.82, "lower_mark_eV": null, "upper_mark_eV": -0.7}, "C 2p": {"electrons_per_atom": 3.4, "centre_eV": -3.23, "lower_mark_eV": -4.9, "upper_mark_eV": -1.8}}, "states_at_the_fermi_level_per_eV_per_atom": 0.27, "mean_states_per_eV_per_atom_in_ranges_from_the_fermi_level": {"−1.5 to 0 eV": 0.27, "−0.3 to 0 eV": 0.24, "0 to 0.3 eV": 0.32, "0 to 1.5 eV": 0.35}, "shares_at_the_fermi_level_percent": {"Ti 3d": 85, "C 2p": 12, "the rest": 3}, "states_at_the_fermi_level_per_eV_per_atom_of_its_element": {"Ti 3d": 0.42, "C 2p": 0.069}}, "structure": {"cell": {"a": 5.316, "b": 9.181, "c": 5.313, "beta": 109.61}, "sites": [["Ti", "4i", 0.2369, 0, 0.7637], ["Ti", "8j", 0.2389, 0.1755, 0.2455], ["C", "2a", 0, 0, 0], ["C", "4g", 0, 0.3333, 0], ["C", "4h", 0, 0.1667, 0.5]], "relaxed_in": "r²SCAN", "starting_structure": "a calculated one, made by putting other elements into a structure from the Materials Project or the Crystallography Open Database and relaxing it with the learned potential PET-OMat"}, "ground_state": {"method": "r²SCAN", "program": "our DFT code", "energy_above_hull_meV_per_atom": 0, "magnetic_order": "none"}, "notes_on_the_results": {"notes": ["Part of Ti 3d lies far down, among the s bands, which pull its lower mark down to −7.7 eV, so that isn't given as a value.", "Within 1.5 eV of the Fermi level the density of states, per eV and atom and averaged over about 0.1 eV, is highest (0.62) at −0.80 eV. It stays above half of that from −0.97 to −0.63 eV. Within 1.5 eV of the Fermi level it is lowest (0.10) at −1.25 eV."]}, "run_times": {"this_property": ["Our DFT code, r²SCAN single point with density of states (11 atoms, 448 k-points, 2,925-point k-mesh for the density of states): 19 s on 16 vCPUs (AMD EPYC)."]}}